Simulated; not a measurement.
{"material": "amorphous Si₆₂H₂₄N₇O₇ at 2.115 g/cm³", "nominal_atomic_percent": {"H": 24.0, "N": 7.0, "O": 7.0, "Si": 62.0}, "how_its_cells_were_made": "Learned potentials (NEPs) cooled 6 melts of about 118 atoms (starting temperature 2200 to 2500 K) at 4.9 to 22 K/ps, at the stated density. Of several coolings of each, the amorphous one of lowest energy was annealed by the learned potential PET-MAD. The amorphous ones were 5 from NEP89 and 1 from the NEP fitted to PBEsol. VASP, in r²SCAN+rVV10 without spin, then relaxed each glass's atoms at 0 K. Springs hindered gas molecules from forming while it was hot, and O from bonding to C or H. The density is an input. So fast a quench leaves far more dangling bonds than a real film has, and the composition may really crystallise or unmix.", "caution": "Some of these results are doubtful; see the notes after them.", "remarks": ["The cells together hold free molecules, which a real film might lose: 1 H3N."], "cell": "Number 1 of 6. One cell's values scatter about the glass's.", "atoms_in_the_cell": {"H": 29, "N": 9, "O": 8, "Si": 75}, "structure": {"method": "A learned potential's quench, last relaxed in r²SCAN+rVV10 by our DFT code.", "cubic_cell_side_angstrom": 12.334, "positions_angstrom": {"H": [[11.6, 9.76, 6.56], [0.75, 4.27, 3.33], [3.57, 7.41, 0.36], [4.44, 7.34, 6.37], [10.37, 6.34, 12.11], [6.88, 10.11, 2.25], [3.86, 9.02, 8.67], [0.44, 9.4, 12.13], [7.9, 6.09, 9.99], [0.86, 7.67, 2.28], [4.45, 5.47, 11.66], [5.85, 8.07, 0.77], [7.34, 7.42, 2.61], [8.84, 9.83, 3.49], [12.26, 4.98, 11.3], [4.72, 10.6, 1.33], [0.71, 5.78, 5.26], [12.18, 4.32, 1.06], [5.77, 7.16, 8.59], [9.62, 9.76, 5.78], [10.64, 8.96, 1.45], [11.94, 5.12, 7.27], [2.39, 6.01, 3.37], [4.94, 9.67, 10.9], [11.35, 7.57, 4.03], [10.14, 11.36, 4.65], [0.99, 8.47, 4.57], [7.55, 6.92, 0.26], [1.55, 5.84, 1.1]], "N": [[10.75, 3.44, 2.93], [10.45, 5.34, 5.1], [8.84, 7.56, 4.71], [12.12, 3.25, 5.42], [8.42, 5.11, 3.28], [2.0, 5.15, 0.5], [2.45, 11.24, 9.13], [0.81, 1.68, 3.17], [6.31, 6.43, 4.77]], "O": [[1.45, 6.79, 10.59], [1.98, 6.69, 7.97], [11.77, 7.16, 8.88], [1.31, 8.92, 9.06], [10.97, 7.7, 6.46], [9.22, 6.96, 8.13], [8.45, 10.3, 10.63], [10.15, 9.28, 8.7]], "Si": [[7.44, 11.04, 7.55], [3.93, 8.24, 3.32], [6.47, 3.06, 4.22], [5.65, 4.97, 10.92], [7.28, 4.32, 2.15], [8.59, 9.28, 4.83], [12.12, 2.26, 6.86], [5.25, 7.78, 5.21], [3.68, 10.41, 8.18], [1.22, 1.67, 1.43], [2.44, 3.7, 1.38], [7.43, 1.43, 11.52], [10.2, 10.38, 1.56], [1.81, 10.86, 2.65], [10.7, 11.79, 3.33], [8.75, 0.64, 2.8], [5.95, 4.9, 5.51], [2.12, 3.93, 9.45], [11.96, 4.92, 5.82], [0.89, 10.48, 9.28], [8.66, 5.59, 8.8], [10.55, 7.83, 8.04], [9.65, 4.16, 4.07], [1.4, 11.82, 5.87], [3.67, 4.49, 5.8], [5.5, 11.72, 8.67], [5.23, 1.27, 1.91], [3.33, 10.58, 5.86], [10.41, 7.07, 5.05], [5.13, 1.59, 8.0], [5.43, 11.09, 10.94], [8.39, 0.79, 6.63], [5.08, 5.13, 2.11], [3.17, 4.74, 3.46], [3.93, 10.49, 3.51], [3.05, 5.43, 7.94], [4.69, 7.33, 1.33], [2.05, 11.92, 0.6], [2.12, 0.6, 9.28], [3.8, 2.19, 6.12], [4.38, 11.85, 0.54], [3.69, 2.2, 9.74], [0.42, 10.8, 11.58], [10.64, 0.51, 7.18], [9.75, 4.97, 12.0], [10.89, 3.59, 1.17], [1.6, 8.57, 3.22], [11.64, 1.59, 0.16], [9.17, 10.55, 9.16], [4.59, 3.19, 0.86], [7.5, 2.02, 1.43], [7.01, 4.56, 7.55], [0.01, 1.33, 10.21], [10.71, 11.82, 12.09], [5.33, 5.73, 8.74], [6.54, 9.77, 5.74], [12.19, 3.29, 8.95], [4.93, 1.37, 4.23], [1.38, 5.26, 11.22], [7.49, 5.45, 0.01], [1.87, 1.35, 7.07], [12.07, 10.99, 7.21], [7.95, 10.96, 1.65], [1.04, 7.36, 9.13], [10.32, 0.28, 9.53], [8.47, 2.06, 4.67], [0.53, 0.07, 3.81], [10.14, 4.09, 9.85], [5.44, 2.66, 11.14], [12.3, 3.08, 3.7], [7.59, 11.32, 11.66], [7.34, 2.32, 8.08], [7.73, 6.63, 3.8], [5.29, 11.56, 4.97], [8.86, 2.09, 9.86]]}}, "density": {"method": "It's an input.", "g_per_cm3": 2.12}, "pressure": {"method": "The static pressure at that density, in r²SCAN+rVV10 by our DFT code.", "known_error": "It was within 1.5 GPa of VASP's in 19 films. It depends on the quench, and isn't a prediction of a deposited film's stress.", "gpa": 2.1}, "thermal_conductivity": {"method": "Calculated by the harmonic theory of Allen and Feldman, in r²SCAN+rVV10 without spin, by our plane-wave PAW DFT code. That relaxed the cell's atoms again at its volume, to 0.003 eV/Å, and found its force constants by perturbation theory, at 500 eV and the k-point (¼, ¼, ¼). They were interpolated to 4×4×4 wavevectors. The long-ranged forces of the Born charges are left out in this cell, where the filled and empty levels at that k-point, which may be a defect's, lie within 0.5 eV, and the levels there are smeared by 0.05 eV. A mode's diffusivity sums its couplings to the others by the heat flux, and we gave that sum's delta function a Gaussian's standard deviation of 1.2 meV, which is four spacings of the lower half of the modes. The modes have Bose–Einstein statistics, and the structure is frozen at every temperature. Anharmonicity, the long free paths of sound waves, any electrons' heat and a film's interfaces are left out.", "known_error": "It failed its check, and can read far too low. For 17 films of silicon nitride, silicon and carbon at room temperature, it gave a median 0.7 of the measured value, and 0.4 to 1.0 for eight in ten. It told them apart no better than one constant does. Hydrogenated silicon came out at a third of the measured value, and a bulk diamond-like carbon at under a tenth. Three carbon films read 0.8 to 1.5 at room temperature, and 0.4 to 0.9 at 100 K.", "at_300_k_w_per_m_k": 0.563, "along_x_y_and_z_at_300_k_w_per_m_k": [0.569, 0.486, 0.634], "by_temperature_w_per_m_k": {"100 K": 0.332, "150 K": 0.436, "200 K": 0.498, "250 K": 0.537, "300 K": 0.563, "400 K": 0.592, "500 K": 0.607, "600 K": 0.616}}, "notes_on_the_results": {"caution": ["Some or all of this glass's cells have partly unmixed, into domains about as wide as a cell. So the values can depend on the cell's size, and needn't be a uniform glass's."]}, "run_times": ["r²SCAN+rVV10 relaxation, perturbation theory and Allen–Feldman sums in our DFT code (121 atoms): 1,754 s on 16 vCPUs (AMD EPYC)."]}